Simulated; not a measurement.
{"property": "capture of carriers at a defect's level", "host": "Hf₀.₅Zr₀.₅O₂ in hafnia's polar orthorhombic form, with Hf and Zr in alternate (001) planes", "formula": "HfZrO4", "space_group": "Pc", "defect": "La on a site of Zr next to Mg on a site of Hf", "symbol": "La_Zr–Mg_Hf", "level": "(0/-1)", "method": "Every value is calculated by DFT, and not measured, in our plane-wave PAW DFT code. Each is under its method's name: the screened hybrid HSE06; DD-r²SCAN, which is r²SCAN with a share of 1/ε∞ = 0.205 of unscreened exact exchange; the middle-range hybrid HISS; or plain r²SCAN, whose gap is too narrow. The cell has 144 sites, on r²SCAN's lattice, with one mean-value k-point and smooth cutoffs centred on 510 eV (HSE06 and HISS) and 540 eV (DD-r²SCAN and r²SCAN). Each charge's start came from a search of many sites, shapes and spins in r²SCAN and HSE06, on an earlier build. HSE06 relaxed those starts. To find two states that a downhill path joins, one charge's structure is then given the other charge and relaxed. Each method relaxed both states at those spins, and followed each along the line through the minima, with closed shells kept unpolarised. Lower electronic states were searched for at both minima's structures, and not at the other points. The points take a looser SCF tolerance than the default, which moved a test's energy by under 0.2 meV. Where the carrier leaves its orbital on the defect, the difference of the two curves is extended as a straight line. Levels have Kumagai and Oba's correction (Phys. Rev. B 89, 195205), and count from that method's own band edges. The ions beyond the cell are added, as a second vibration that a point charge displaces, to the relaxation energies, Huang–Rhys factors, light, barriers and cross-sections. Cross-sections follow Alkauskas, Yan and Van de Walle (Phys. Rev. B 90, 075202), on each method's anharmonic curves. All take HSE06's electron–phonon coupling with the bands within 26 meV of the edge, uncorrected for the cell's charge, and a point charge's Sommerfeld factor at HSE06's harmonic mean mass. That analysis is by our own code. There is no spin–orbit coupling, dispersion term, vibrational entropy or narrowing of the gap by vibrations.", "lab_check": {"result": "This kind missed most of the marks that were set before it was compared with measurements. Only its levels passed. The figures are HSE06's, mostly for Si, Ge and GaN, and no gate oxide or silicon nitride was checked.", "levels": "Passed in HSE06 and DD-r²SCAN, and missed in the other two. 55 of 57 were found, and missed by 0.13 eV on average (10% of the gap), and by up to 0.67. DD-r²SCAN's missed by 0.13, HISS's by 0.18 and r²SCAN's by 0.28. Differences within a host missed by 0.14 eV, which is 90% of their mean size, though those over 0.2 eV had the right sign in 93% of pairs. The only three in oxides (Ga₂O₃ and ZnO) were all about 0.4 eV too shallow (34 to 71% of their depth). HSE06's gaps of GaN and AlN are 8% too narrow, and the other hybrids' 5 to 16% too wide. Oxides' gaps may be further off.", "relaxation_energies": "Missed. 20 were too large by 0.17 eV on average (53% of the measured mean), as an offset and not a factor, and the other hybrids' were larger still. In GaN about 0.07 eV of that comes from how the measured ones are defined. Changes within a host were good to 28%, and those over 0.1 eV had the right sign in 96% of pairs. Ten phonon energies were 37% too low, largely as they leave out the ions beyond the cell.", "light": "Missed. All 16 energies were too low, by 0.45 eV on average (17%; DD-r²SCAN's missed by 12% and HISS's by 11%) and by up to 1.3 in ZnO, though changes over 0.2 eV within a host all had the right sign. Ten widths in GaN were within 11% on average, but their order was unreliable.", "cross_sections": "Missed badly. 30 of 44 got a value. The 16 that release under three times their relaxation energy were off by a median factor of 10, and by up to 10⁵. The other 14 were off by a median factor of about 6,000, and by up to 10¹⁰ or more, nearly all too low, as were all 7 at attractive centres.", "barriers": "Missed. The cross-sections' own had a value for only 11, which missed by 0.02 eV on average, or as much as their size. Of the 16 classical barriers on the curves, 8 were under 0.1 eV, and the rest were 0.12 to 2.3 eV. So a high barrier or a small cross-section here doesn't show that the real capture is slow."}, "known_error": "A random sample, of 69 levels of 25 defects, was repeated in HSE06 in a cell about twice as large, at one k-point. In gaps over 2 eV the levels moved by 0.3% of the gap on average, the relaxation energies by 1.5% of their mean and the barriers by 5% of theirs. In narrower gaps those were 1.3%, 7% and 27%, the last mostly in a few cases. Cross-sections typically moved under twofold, but at worst by over 10⁵ (in Ge). By the later, fuller set of those repeats, about one in nine distances between the minima, and one in seven Huang–Rhys factors, moved by 10% or more. Searching 26 crossings in all coordinates changed their barriers by about 20% of their mean, and lowered 5 by over 0.1 eV. In a small cell, VASP's HSE06 repeated 172 sums of the two relaxation energies to 0.3% of their mean in the wider gaps, and to 0.5% in the narrower. In one more it ended in another electronic state, and was 55% higher. A barrier that rests on an extended curve is rough. Searching 61 defects again, with three times the random moves, found a lower state at 7 of their 183 stable charges (4%).", "definitions": "Q is the mass-weighted distance along the straight line from the higher charge's minimum (x = 0) to the lower's (x = 1). A charge's relaxation energy is its energy at the other's structure above its own minimum. Its phonon energy is from the cell's curvature along Q about that minimum, and its Huang–Rhys factor counts the phonons in its relaxation. A barrier on the curves is the least classical energy at which the two states meet, with the carrier at its band's edge. Tunnelling or a crossing off the line can make a real activation energy far lower, and a repulsive centre's field adds to it. Marcus's is (released − λ)²/4λ, for the mean relaxation energy λ, where the two are within twofold. A capture is inverted if it releases more than the final charge's relaxation energy. Light's energies are vertical ones, between the level and that band's edge. They're given where they lie in the gap and both charges keep the carrier on the defect, and don't show that it glows. A width is at half height, for a Gaussian. It takes one vibration along the line for all those in the cell, and so is narrower than they would give wherever soft and stiff ones both take part. A cross-section is for direct capture by many phonons alone, into one final structure, and is the coefficient over √(3kT/m), with the density-of-states mass. It leaves out capture through excited or hydrogen-like states, other vibrations, Auger capture and light, so a real one can be far larger. The carrier is taken to be in its band, though many oxides trap holes by themselves. A host's atom between the sites, with an empty site beside it, has sometimes just swung aside by about 1 Å, with its bonds whole. A small v is a vacancy.", "notes_with_values_in_HSE06_unless_they_name_another_method": ["In this host HSE06 traps a hole with no defect, about 0.35 eV from its band's edge. So a defect binds one only by as much as its level is deeper than that.", "Some of these results are doubtful; see the notes after them."], "band_gap_eV": {"HSE06": 5.62, "DD-r²SCAN": 6.33, "HISS": 6.49, "r²SCAN": 4.47}, "level_above_valence_band_eV": {"HSE06": 1.23, "DD-r²SCAN": 1.55, "HISS": 1.68, "r²SCAN": 0.58}, "distance_between_the_minima_u½Å": {"HSE06": 4.92, "DD-r²SCAN": 4.78, "HISS": 4.47, "r²SCAN": 4.54}, "longest_move_of_an_atom_Å": {"HSE06": 0.73, "DD-r²SCAN": 0.7, "HISS": 0.65, "r²SCAN": 0.68}, "part_of_each_relaxation_energy_from_ions_beyond_the_cell_eV": 0.29, "states": [{"charge": 0, "net_spin_μB": 1, "structure_in_HSE06": "One O lies between the sites, with 1 O at 1.31 Å, 1 Mg at 2.02 Å, 1 Hf at 2.48 Å and 1 La at 2.91 Å. One La lies on a 7-fold site of Zr, with 8 O at 2.29 to 2.91 Å. One Mg lies 0.49 Å from a 7-fold site of Hf, with 6 O at 1.98 to 2.49 Å. A 3-fold site of O is empty, 1.64 Å from the O, 1.82 Å from the La and 2.54 Å from the Mg.", "relaxation_is_a_rough_one_from_an_extended_curve_in": "HSE06, DD-r²SCAN and r²SCAN", "relaxation_energy_eV": {"HSE06": 1.39, "DD-r²SCAN": 1.46, "HISS": 1.64, "r²SCAN": 1.03}, "phonon_energy_meV": {"HSE06": 24, "DD-r²SCAN": 25, "HISS": 26, "r²SCAN": 22}, "Huang_Rhys_factor": {"HSE06": 50.0, "DD-r²SCAN": 51.0, "HISS": 55.0, "r²SCAN": 37.0}}, {"charge": -1, "net_spin_μB": 0, "structure_in_HSE06": "One La lies on a 7-fold site of Zr, with 8 O at 2.30 to 2.75 Å. One Mg lies 0.35 Å from a 7-fold site of Hf, with 7 O at 2.02 to 2.55 Å. Those two atoms are 3.80 Å apart. Of the host's other atoms, these have drawn together: O–Zr from 3.45 to 2.86 Å, O–O from 2.81 to 1.45 Å and Hf–O from 3.28 to 2.71 Å.", "relaxation_energy_eV": {"HSE06": 1.67, "DD-r²SCAN": 1.72, "HISS": 1.83, "r²SCAN": 1.49}, "phonon_energy_meV": {"HSE06": 26, "DD-r²SCAN": 27, "HISS": 29, "r²SCAN": 26}, "Huang_Rhys_factor": {"HSE06": 56.0, "DD-r²SCAN": 57.0, "HISS": 56.0, "r²SCAN": 50.0}}], "electron_capture": {"reaction": "La_Zr–Mg_Hf(0) + e⁻ → La_Zr–Mg_Hf(-1)", "centre": "neutral", "energy_released_eV": {"HSE06": 4.39, "DD-r²SCAN": 4.78, "HISS": 4.81, "r²SCAN": 3.89}, "barrier_on_the_curves_eV": {"HSE06": "over 2.5", "DD-r²SCAN": "over 2.5"}, "Marcus's_barrier_eV": {"HSE06": 1.33, "DD-r²SCAN": 1.59, "HISS": 1.36, "r²SCAN": 1.37}, "emitted_light_eV": {"HSE06": 2.72, "DD-r²SCAN": 3.06, "HISS": 2.98, "r²SCAN": 2.4}, "its_width_at_0_K_eV": {"HSE06": 0.5, "DD-r²SCAN": 0.52, "HISS": 0.55, "r²SCAN": 0.5}, "absorbed_light_that_frees_the_carrier_eV": {"HISS": 6.46}, "direct_multiphonon_cross_section_at_300_K_cm²": {"HSE06": "under 1e-24", "DD-r²SCAN": "under 1e-24", "HISS": "under 1e-24", "r²SCAN": "under 1e-24"}, "in_HSE06": {"coupling_eV_per_u½Å": 0.0073, "coupling_taken_at": "La_Zr–Mg_Hf(0)", "Sommerfeld_factor_at_300_K": 1.0}}, "hole_capture": {"reaction": "La_Zr–Mg_Hf(-1) + h⁺ → La_Zr–Mg_Hf(0)", "centre": "attractive", "energy_released_eV": {"HSE06": 1.23, "DD-r²SCAN": 1.55, "HISS": 1.68, "r²SCAN": 0.58}, "barrier_rests_on_an_extended_curve_in": "HSE06, DD-r²SCAN, HISS and r²SCAN", "barrier_on_the_curves_eV": {"HSE06": 0.01, "DD-r²SCAN": 0.0, "HISS": 0.0, "r²SCAN": 0.07}, "Marcus's_barrier_eV": {"HSE06": 0.01, "DD-r²SCAN": 0.0, "HISS": 0.0, "r²SCAN": 0.09}, "absorbed_light_that_frees_the_carrier_eV": {"HSE06": 2.9, "DD-r²SCAN": 3.27, "HISS": 3.52, "r²SCAN": 2.07}, "doubts_on_the_cross_section": "An attractive centre often captures much faster through its hydrogen-like states.", "direct_multiphonon_cross_section_at_300_K_cm²": {"HSE06": 9.9e-15, "DD-r²SCAN": 1.1e-14, "HISS": 8.6e-15, "r²SCAN": 9.3e-16}, "its_range_among_the_hybrids_in_decades": 0.1, "in_HSE06": {"coupling_eV_per_u½Å": 0.004, "coupling_taken_at": "La_Zr–Mg_Hf(0)", "Sommerfeld_factor_at_300_K": 9.0, "coefficient_at_300_K_cm³_per_s": 7.4e-08, "cross_section_cm²": {"150 K": 2.2e-14, "450 K": 6e-15}, "its_activation_energy_near_300_K_eV": -0.03}}, "agreement_between_methods": {"the_level_lies": {"in the gap's lower half": "HSE06, DD-r²SCAN, HISS and r²SCAN"}, "the_lower_barrier_on_the_curves_is": {"the hole's": "HSE06, DD-r²SCAN, HISS and r²SCAN"}, "the_electron's_capture_is": {"inverted": "HSE06, DD-r²SCAN, HISS and r²SCAN"}, "the_hole's_capture_is": {"not inverted": "HSE06 and r²SCAN", "inverted": "DD-r²SCAN and HISS"}, "range_of_λ_among_the_hybrids_as_percent_of_its_mean": 13}, "atoms_in_HSE06": {"orbital_that_takes_the_carrier": "By Löwdin's projections at x = 0.43 and one k-point, which can make like atoms differ, it has 41% on O1 (mostly p), 30% on O2 (mostly p) and 10% on O5 (mostly p), and 2% on the half of the atoms that is furthest from the defect.", "bonds_and_near_distances_that_change_most_Å_from_0_to_-1": ["O2–Zr1 3.586 → 2.856", "Zr1–O1 3.002 → 2.335", "O1–La1 2.907 → 2.421", "Zr2–O2 2.316 → 2.723", "O2–Mg1 2.691 → 2.358", "Hf1–O1 2.481 → 2.709"], "columns": "atom | place at x = 0, in Å from the defect's middle | move to x = 1, in Å | moments at x = 0 and 1, in μB | Bader charges likewise", "nearest_atoms": ["O1 | 0.77 0.03 -0.83 | -0.11 -0.11 0.72 | 0.49 0.00 | -0.42 -0.81", "La1 | -0.41 1.42 1.43 | -0.01 0.01 0.01 | 0.00 0.00 | 2.20 2.20", "Mg1 | -0.62 -1.34 -1.32 | 0.10 0.11 0.05 | 0.00 0.00 | 1.76 1.76", "O2 | 1.64 0.04 -1.82 | -0.07 -0.18 0.57 | 0.31 0.00 | -0.52 -0.75", "O3 | -1.66 -2.12 0.17 | 0.01 0.00 0.00 | 0.00 0.00 | -1.44 -1.43", "O4 | -1.98 -2.23 -2.44 | 0.05 0.04 0.02 | 0.00 0.00 | -1.42 -1.41", "O5 | -1.22 0.53 -1.93 | -0.01 0.02 -0.02 | 0.10 0.00 | -1.36 -1.41", "O6 | 0.79 -2.42 -2.39 | 0.03 -0.01 -0.01 | 0.00 0.00 | -1.44 -1.43", "O7 | 0.88 2.72 2.81 | 0.01 0.01 0.00 | 0.00 0.00 | -1.37 -1.38", "O8 | -2.40 0.49 0.61 | -0.03 0.01 0.00 | 0.00 0.00 | -1.36 -1.36", "O9 | -1.22 0.51 3.45 | -0.01 0.01 0.02 | 0.00 0.00 | -1.36 -1.37", "Zr1 | 2.21 -1.20 1.50 | -0.10 0.03 -0.14 | 0.00 0.00 | 2.69 2.72", "O10 | 1.04 -2.34 0.25 | 0.00 -0.23 -0.01 | 0.02 0.00 | -1.38 -1.36", "O11 | -1.68 3.01 0.10 | -0.01 0.02 0.00 | 0.00 0.00 | -1.39 -1.39", "Hf1 | 2.48 1.82 -1.04 | -0.01 -0.08 0.03 | 0.00 0.00 | 2.75 2.76", "Zr2 | 2.04 -1.21 -3.73 | 0.01 0.01 0.02 | 0.00 0.00 | 2.72 2.72"]}, "curves_in_HSE06": {"columns": "x | Q in u½Å | the cell's energy in eV above its own minimum, of La_Zr–Mg_Hf(0) | of La_Zr–Mg_Hf(-1). Brackets mark a point that the curve leaves out, as one charge's electrons are changing their state there or before it, and a dash one that wasn't obtained.", "points": ["-1.07 | -5.26 | 2.611 | 5.743", "-0.81 | -4.00 | 1.421 | 4.323", "-0.56 | -2.77 | 0.631 | 3.187", "-0.31 | -1.51 | 0.172 | 2.258", "0.00 | 0.00 | 0.000 | 1.388", "0.14 | 0.70 | 0.031 | 1.058", "0.29 | 1.40 | 0.118 | 0.768", "0.43 | 2.11 | 0.252 | 0.518", "0.57 | 2.81 | 0.425 | 0.308", "0.71 | 3.51 | 0.629 | 0.145", "0.86 | 4.21 | 0.848 | 0.039", "1.00 | 4.92 | (1.051) | 0.000", "1.28 | 6.27 | (1.355) | 0.173", "1.50 | 7.39 | – | 0.634", "1.72 | 8.48 | – | 1.433", "1.94 | 9.54 | – | 2.634"]}, "host_crystal": {"primitive_cell_Å": ["0.0000 5.0511 0.0000", "-0.0077 0.0000 5.0781", "5.2654 0.0000 -0.0080"], "supercell_matrix": [[-2, 1, -1], [1, -2, -1], [-1, -2, 1]], "nearest_image_Å": 12.5, "means_over_directions_in_r²SCAN": {"optical_permittivity": 4.88, "static_permittivity": 23.6, "mean_longitudinal_optical_phonon_meV": 83}, "masses_of_one_band_and_valley_in_HSE06": {"electron": {"density_of_states": 1.8, "harmonic_mean": 1.8}, "hole": {"density_of_states": 2.5, "harmonic_mean": 1.7}}}, "notes_on_the_results": {"notes_with_values_in_HSE06_unless_they_name_another_method": ["The search for starts, in HSE06 or r²SCAN, met a state well under its own lowest La_Zr–Mg_Hf(0), at this charge or another, in which the host had rearranged further or another defect had formed. That state wasn't taken as a start.", "This La_Zr–Mg_Hf(-1) lies 0.14 eV above the lowest that was found at that charge, and so is metastable. The level between the two charges' lowest states is at 1.09 eV from the valence band's edge.", "In HSE06, DD-r²SCAN, HISS and r²SCAN an atom moves by over 0.6 Å, so one straight vibration describes the change only roughly.", "In HISS the carrier changes its orbital on the defect between the minima. The curves keep to one orbital, so barriers beyond that change are less sure."]}, "run_times": ["HSE06 relaxation and search for lower electronic states in our DFT code, 4 runs (144 atoms): 31 to 85 s each on one H100.", "HSE06 in our DFT code: both charges' relaxations, the points of both curves, and the searches for lower electronic states (144 atoms): 242 s on one H100.", "HSE06 relaxation of the perfect supercell, and band edges in the primitive cell, in our DFT code (144 atoms): 24 s on one H200.", "HSE06 electron–phonon couplings with the band edges in our DFT code (144 atoms): 172 s on one H100.", "DD-r²SCAN in our DFT code: both charges' relaxations, the points of both curves, and the searches for lower electronic states (144 atoms): 291 s on one H100.", "DD-r²SCAN relaxation of the perfect supercell, and band edges in the primitive cell, in our DFT code (144 atoms): 24 s on one H200.", "HISS in our DFT code: both charges' relaxations, the points of both curves, and the searches for lower electronic states (144 atoms): 320 s on one H100.", "HISS relaxation of the perfect supercell, and band edges in the primitive cell, in our DFT code (144 atoms): 34 s on one H200.", "r²SCAN in our DFT code: both charges' relaxations, the points of both curves, and the searches for lower electronic states (144 atoms): 1,228 s on 32 vCPUs (AMD EPYC 9755).", "r²SCAN relaxation of the perfect supercell, and band edges in the primitive cell, in our DFT code (144 atoms): 17 s on 32 vCPUs (AMD EPYC)."]}